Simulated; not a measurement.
{"formula": "ScPdSi2", "space_group": "Cmcm", "property": "relaxed structure and formation energy", "method": {"name": "r²SCAN", "program": "dft", "known_error": "On alloys and other crystals with few anions or none in our tests, it missed measured formation enthalpies by 0.05 eV per atom and volumes by 1.5% on average. Its competing phases and elements may have used any of our builds. Put on one zero, their energies agreed within 0.13 meV per atom in nine of ten, but about one magnetic run in fifty ended in another state."}, "notes": ["A learned potential took the relaxation's first steps, and DFT finished it. No distortion of lower symmetry was looked for, except any that an order of spins or orbitals brings, so the crystal may be unstable against one.", "The hull is built from a list of measured and predicted phases of these elements, in the same method. Most of those were relaxed by a learned potential and then loosely by DFT, which in a few left the potential's cell as it was.", "In our tests the cohesive energies of 22 transition metals missed by 0.4 eV per atom on average, and a compound carries its elements' errors in proportion.", "The states at the Fermi level are averaged over about 0.1 eV.", "A label such as Si1 counts that element's sites, in the structure's order.", "The formation energy is relative to hcp Sc (ferromagnetic in r²SCAN, unlike the real metal; the moments lower that metal by about 40 meV per Sc atom), fcc Pd (ferromagnetic in r²SCAN, unlike the real metal; the moments lower that metal by about 10 meV per Pd atom) and diamond Si.", "Our list of phases has no other structure of this formula, so none was compared."], "values": {"formation_energy_eV_per_atom": -0.727, "energy_above_hull_meV_per_atom": 69, "cohesive_energy_eV_per_atom": 5.09, "band_gap_eV": 0.0, "states_at_fermi_level_per_eV_per_atom": 0.31, "unenhanced_sommerfeld_coefficient_mJ_per_K2_per_mol_of_atoms": 0.74, "density_g_per_cm3": 5.25, "volume_Å3_per_atom": 16.42, "magnetic_order": "none", "dimensions_of_bonding": 3, "is_polar": false, "nearest_neighbours_Å": {"Si–Si": 2.33, "Pd–Si": 2.34, "Sc–Si": 2.84}, "neighbours": {"Sc": "6 Si (4 at 2.84 and 2 at 2.95 Å) and 4 Pd at 3.04 Å", "Pd": "5 Si (1 at 2.34, 2 at 2.44 and 2 at 2.45 Å) and 4 Sc at 3.04 Å", "Si1": "2 Si at 2.33 Å, 1 Pd at 2.34 Å and 6 Sc (4 at 2.84 and 2 at 2.95 Å)", "Si2": "4 Pd (2 at 2.44 and 2 at 2.45 Å) and 4 Si at 2.69 Å"}, "shortest_distances_of_other_pairs_Å": {"Sc–Sc": 3.71, "Pd–Pd": 3.78}, "lowest_mixture_of_other_formulas": [{"formula": "Sc5Pd4Si6", "space_group": "Immm", "share_of_atoms": 0.625, "formation_energy_eV_per_atom": -0.992}, {"formula": "ScPd2Si2", "space_group": "I4/mmm", "share_of_atoms": 0.208, "formation_energy_eV_per_atom": -0.845, "structure_is_by_analogy": true}, {"formula": "Si", "share_of_atoms": 0.167}], "energy_above_that_mixture_meV_per_atom": 69}, "structure": {"cell": {"a": 3.784, "b": 18.208, "c": 3.813}, "sites": [["Sc", "4c", 0, 0.0873, 0.25], ["Pd", "4c", 0, 0.3344, 0.25], ["Si", "4c", 0, 0.4631, 0.25], ["Si", "4c", 0, 0.7498, 0.25]], "relaxed_in": "r²SCAN", "before_relaxation": {"source": "a calculated one from the Open Quantum Materials Database", "space_group": "Cmcm", "cell": {"a": 3.763, "b": 18.34, "c": 3.835}, "sites": [["Sc", "4c", 0, 0.0872, 0.25], ["Pd", "4c", 0, 0.3353, 0.25], ["Si", "4c", 0, 0.4637, 0.25], ["Si", "4c", 0, 0.749, 0.25]]}}, "notes_on_the_results": {"notes": ["No lower state came from starting with parallel or opposed spins."]}, "run_times": {"relaxation_and_ground_state": ["The learned potential PET-MAD, first guess at the structure, which DFT may not use (8 atoms): 11 s on 4 vCPUs (AMD EPYC).", "r²SCAN single point, 8 runs (8 atoms): from 8 s (270 k-points, light settings) to 19 s (720 k-points) on 4 vCPUs (AMD EPYC), summing to 99 s.", "r²SCAN single point, 4 runs (16 atoms, 120 k-points, spin-polarised, light settings): 10 to 14 s each on 16 vCPUs (AMD EPYC), summing to 49 s.", "r²SCAN relaxation, 2 runs (8 atoms): 11 s (320 k-points, 6 steps) and 12 s (720 k-points, 4 steps) on 16 vCPUs (AMD EPYC).", "r²SCAN single point with band energies (8 atoms, 384 k-points, bands at 292 k-points): 6 s on 16 vCPUs (AMD EPYC).", "Together these used 28 vCPU-minutes."]}}